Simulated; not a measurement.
{"material": "amorphous P₁₀Se₇₇S₁₃", "nominal_atomic_percent": {"P": 10.0, "S": 13.0, "Se": 77.0}, "how_its_cells_were_made": "A learned potential (a NEP) cooled 6 melts of about 100 atoms (starting temperature 1200 K) at 0.7 K/ps, under 0.3 GPa, and another, PET-MAD, annealed them. VASP, in r²SCAN+rVV10 without spin, then relaxed each glass's atoms and volume at 0 K. The melts were cooled under a load, which was chosen to bring six trial glasses near their measured densities. So fast a quench leaves more disorder than a real glass has, and the composition may really crystallise or unmix.", "cells": 6, "density": {"method": "The volume that VASP's r²SCAN+rVV10 gave after the learned potential's quench.", "known_error": "It was about 4% under the measured density in 32 chalcogenide glasses and films.", "g_per_cm3": 3.71}, "thermal_conductivity": {"method": "Calculated by the harmonic theory of Allen and Feldman, in r²SCAN+rVV10 without spin, by our plane-wave PAW DFT code. That relaxed each cell's atoms again at its volume, to 0.003 eV/Å, and found its force constants by perturbation theory, at 300 eV and Γ. They were interpolated to 4×4×4 wavevectors, with the long-ranged forces of the Born charges. Those forces are left out in cell 3, where the filled and empty levels at that k-point, which may be a defect's, lie within 0.5 eV, and the levels there are smeared by 0.05 eV. A mode's diffusivity sums its couplings to the others by the heat flux, and we gave that sum's delta function a Gaussian's standard deviation of 0.39 to 0.4 meV, which is four spacings of the lower half of the modes. The modes have Bose–Einstein statistics, and the structure is frozen at every temperature. Anharmonicity, the long free paths of sound waves, any electrons' heat and a film's interfaces are left out.", "known_error": "It usually reads low, and it failed its check on changes. For about 35 chalcogenide glasses and films at room temperature, it gave a median of about 0.75 of the measured value, and 0.6 to 1.15 for eight in ten. Most bulk selenides read about 0.7, as did Ge₂Sb₂Te₅, the best-measured film, while one laboratory's films and two Te-rich glasses mostly read high. It followed the changes among bulk Ge–Ga–Se glasses, but among like tellurides it did worse than assuming none. Other temperatures are unchecked, and many such glasses soften or crystallise below 600 K.", "numerical_tests": "In tests on about ten chalcogenide cells, another k-point moved the value at 300 K by up to 4%, and the recommended 500 eV by about 1% at most. Leaving out the Born charges' forces lowered it by 2 to 6%. VASP's force constants, with our own sum, gave 7% more in one cell. Twice the atoms moved GeSe₂'s by −1 ± 3%.", "at_300_k_w_per_m_k": 0.125, "its_standard_error_over_the_cells": 0.003, "by_cell_at_300_k_w_per_m_k": {"1": 0.121, "2": 0.132, "3": 0.129, "4": 0.115, "5": 0.128, "6": 0.123}, "thermal_diffusivity_at_300_k_mm2_per_s": 0.0985, "by_temperature_w_per_m_k": {"100 K": 0.116, "150 K": 0.121, "200 K": 0.123, "250 K": 0.124, "300 K": 0.125, "400 K": 0.125, "500 K": 0.126, "600 K": 0.126}}, "minimum_thermal_conductivity": {"method": "Cahill and Pohl's formula, for comparison, with the speeds of sound from Voigt's averages of VASP's r²SCAN+rVV10 elastic constants. For those a learned potential proposed how the ions follow a strain.", "known_error": "It reads high. For about 35 chalcogenides, the value at 300 K was a median 1.3 times the measured one, and 1.1 to 2.1 for eight in ten. Such cells' Young's moduli average about 14% under the measured ones, so the speeds are probably a little low.", "longitudinal_and_transverse_speeds_km_per_s": [2.06, 1.11], "at_300_k_w_per_m_k": 0.24, "at_high_temperature_w_per_m_k": 0.24}, "thermodynamics": {"method": "Our harmonic sums over the same r²SCAN+rVV10 modes of our DFT code, at constant volume.", "known_error": "They weren't checked against measurements. They leave out anharmonicity, expansion, the glass transition and the configurational entropy.", "heat_capacity_j_per_g_k": {"100 K": 0.243, "150 K": 0.29, "200 K": 0.316, "250 K": 0.331, "300 K": 0.341, "400 K": 0.351, "500 K": 0.356, "600 K": 0.359}, "vibrational_entropy_at_300_k_j_per_k_and_mole_of_atoms": 41.2, "zero_point_energy_mev_per_atom": 29.9}, "vibrations": {"method": "Our sums over the same harmonic r²SCAN+rVV10 modes and Allen–Feldman diffusivities of our DFT code, with the cells pooled. A participation ratio is 1 where all atoms share a mode's energy equally.", "known_error": "They weren't checked against measurements. In four cells of various glasses, VASP's wavenumbers agreed within about 5 cm⁻¹ (root mean square). So small a cell describes the lowest band poorly, and overstates a localised mode's participation ratio.", "columns": ["per cent of the modes", "their mean diffusivity in mm²/s", "per cent of the conductivity at 300 K", "their mean participation ratio at Γ", "per cent of the infrared intensity at Γ, by the Born charges of cells 1, 2, 4, 5 and 6"], "by_wavenumber_per_cm": {"0 to 50": [20.2, 0.252, 55.6, 0.43, 1.8], "50 to 100": [22.1, 0.131, 31.2, 0.39, 5.9], "100 to 150": [16.2, 0.056, 9.7, 0.26, 6.1], "150 to 200": [6.2, 0.012, 0.8, 0.09, 4.9], "200 to 250": [11.1, 0.011, 1.2, 0.09, 8.0], "250 to 300": [10.4, 0.01, 1.0, 0.08, 8.5], "300 to 350": [4.1, 0.005, 0.2, 0.04, 11.9], "350 to 400": [5.3, 0.005, 0.2, 0.03, 15.4], "400 to 450": [2.1, 0.005, 0.1, 0.03, 12.0], "450 to 500": [0.9, 0.003, 0.0, 0.03, 3.6], "500 to 550": [0.5, 0.005, 0.0, 0.02, 6.5], "550 to 600": [0.1, 0.001, 0.0, 0.02, 0.8], "600 to 650": [0.2, 0.001, 0.0, 0.02, 1.8], "650 to 700": [0.6, 0.005, 0.0, 0.02, 12.8]}}, "dielectric_response": {"method": "Perturbation theory in r²SCAN+rVV10 by our DFT code, on one shifted k-point, with the ions' part from the harmonic modes at Γ. One soft mode can dominate that part in a cell, so these are medians over cells 1, 2, 4, 5 and 6.", "known_error": "These weren't checked against measurements, and defect levels in a quenched cell's gap can inflate them. In 99 chalcogenide cells the electronic constant was a median 6% above that of a method in VASP, and the static one 9%.", "electronic_dielectric_constant": 6.72, "static_dielectric_constant": 8.4, "mean_born_charges_e": {"P": 1.75, "S": -0.72, "Se": -0.1}}, "run_times": ["r²SCAN+rVV10 relaxation, perturbation theory with a field and Allen–Feldman sums in our DFT code, 5 runs (100 atoms): 1,067 to 1,251 s each on 16 vCPUs (AMD EPYC).", "r²SCAN+rVV10 relaxation, perturbation theory and Allen–Feldman sums in our DFT code (100 atoms): 912 s on 16 vCPUs (AMD EPYC)."]}